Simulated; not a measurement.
{"formula": "HgSb2", "space_group": "P-3m1", "property": "phonon-limited electrical resistivity", "method": {"name": "Harmonic phonons and their coupling to the electrons by linear response in PBEsol, with spin–orbit coupling, and then the Boltzmann equation, whose result our own script scales to the converged plasma energy", "program": "dft", "known_error": "In our tests on 16 heavy metals it gave 0.6 to 1.3 times the measured resistivities, and typically 0.85 times."}, "notes": ["The mesh of phonons stands for a supercell 13 Å wide. The electrons' smearing of 0.4 eV, with which the phonons were calculated, can hide a weak charge-density wave. For the sums over the Fermi surface, the phonons and their coupling were interpolated onto a much denser mesh.", "The resistivity that is given without an axis is the inverse of the conductivity's mean over directions, the mean free path is a mean too, and the plasma energy a root mean square.", "In our tests on 19 superconductors, which were without spin–orbit coupling, λ in PBEsol missed the value inferred from experiment by a factor of 1.4 on average.", "It's in PBEsol since we don't run r²SCAN's linear response with spin–orbit coupling."], "caution": "Some of these results are doubtful; see the notes after them.", "values": {"resistivity_300K_microohm_cm": 23, "resistivity_by_axis_300K_microohm_cm": {"a": 24, "c": 21}, "resistivity_rise_300K_percent_per_K": 0.34, "resistivity_77K_microohm_cm": 5.1, "resistivity_of_8nm_wire_along_best_of_three_axes_300K_microohm_cm": 43, "current_weighted_mean_free_path_300K_nm": 7.5, "drude_lifetime_300K_fs": 6.3, "electronic_thermal_conductivity_by_wiedemann_franz_300K_W_per_m_K": 32, "plasma_energy_eV": 5.8, "plasma_energy_by_axis_eV": {"a": 5.7, "c": 6.1}, "root_mean_square_fermi_speed_1e6_m_per_s": 1.01, "states_of_both_spins_at_fermi_level_per_eV_per_atom": 0.36, "electron_phonon_coupling_lambda": 0.72, "transport_electron_phonon_coupling": 0.7, "phonon_energy_below_which_half_of_the_transport_coupling_lies_meV": 7.0, "phonon_energy_below_which_half_of_the_resistivity_at_77K_lies_meV": 6.1}, "structure": {"cell": {"a": 4.219, "c": 5.557}, "sites": [["Hg", "1a", 0, 0, 0], ["Sb", "2d", "1/3", "2/3", 0.3512]], "relaxed_in": "r²SCAN+rVV10", "starting_structure": "a calculated one, made by putting other elements into a structure from the Materials Project or the Crystallography Open Database and relaxing it with the learned potential PET-OMat"}, "ground_state": {"method": "r²SCAN+rVV10", "program": "dft", "energy_above_hull_meV_per_atom": 41, "magnetic_order": "none"}, "notes_on_the_results": {"notes": ["A separate calculation in r²SCAN, without spin–orbit coupling, gave 35 μΩ cm at 300 K, so either value may be well off.", "The values aren't for the structure given, but for the one to which it relaxes again in PBEsol without dispersion forces or spin–orbit coupling, where its volume is 2.8% smaller.", "In μΩ cm, the resistivity is 1207 times the transport coupling, λ_tr, over the square of the plasma energy in eV, times 0.99 for how fully 300 K excites the phonons, and times 0.93 for the rest: the current favours the states that scatter least, and the bands change within kT of the Fermi level. The rise with temperature and the value at 77 K are by Ziman's formula, which at 77 K lay 10 to 80% above the full Boltzmann equation in our tests.", "The wire is a square one along c, the best of three directions at right angles, whose walls scatter every electron diffusely. Wires in other directions may differ: in our two tests on cubic metals, they gave up to 7% more in NiAl, and about twice as much in ReO₃.", "The mean free path isn't scaled to the converged plasma energy, and its convergence with the mesh for the Fermi surface wasn't checked. With an eighth of the points on the mesh for the Fermi surface, the resistivity comes out within 1%, and the wire's differs by under 1%. The full mesh's density of states is within 3% of the converged one. The phonons' own mesh wasn't refined. At q = (0.5, 0, 0) and q = (0.5, 0, 0.5) in the reciprocal axes of the cell that is given, where a distortion would double the primitive cell, the phonons are merely interpolated, so an instability there could be missed."]}, "run_times": {"this_property": ["PBEsol single point (3 atoms, 144 k-points): 5 s on 4 vCPUs (Intel Xeon Platinum 8259CL).", "PBEsol relaxation, 2 runs (3 atoms, 6 steps): 9 s (525 k-points) and 38 s (2,916 k-points) on 4 vCPUs (Intel Xeon).", "PBEsol+SOC DFPT electron–phonon coupling with its ground state, Boltzmann resistivity and Eliashberg equations (3 atoms, 486 k-points, 18-point q-mesh, 9,216-point fine k- and q-mesh): 18 min on 60 vCPUs (AMD EPYC).", "Together these used 18 vCPU-hours."]}}